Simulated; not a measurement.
{"formula": "BaSr7Cu2Co6O24", "space_group": "Amm2", "property": "Bader charges", "method": {"name": "r²SCAN+U (U = 2.3 eV on Co), with Bader's analysis of the density", "program": "our DFT code", "known_error": "In our tests on over 100 crystals, our DFT code's and VASP's mean charges of an element differed by 0.01 e in the median, and by about 0.3 e at most, in perchlorates, where our DFT code's match a calculation with all the electrons."}, "notes": ["Sites are numbered by element in the order of the structure's list, and are given only where an element's atoms differ by 0.05 e or more.", "A Bader charge is not an oxidation state: in a salt it's usually smaller, and in an alloy it also counts how the atoms share the space.", "Our own script averages the atoms' charges, and gives any maximum of the density on a bond between two like atoms of a non-metal or metalloid to those atoms.", "Electrons between the atoms, as in an electride, count as an atom's unless the density has a maximum there.", "The remaining notes are on the crystal's structure and ground state.", "r²SCAN binds monovalent Cu in oxides too weakly against divalent Cu and the metal, by about 0.1 eV for each Cu atom in our test against measurement. So it makes Cu₂O unstable against CuO and Cu, though the real one is stable.", "r²SCAN+U can choose the wrong magnetic order, or give one to a crystal that really has none."], "caution": "The crystal's structure or ground state is in some doubt; see the notes after the results.", "structure": {"cell": {"a": 7.788, "b": 10.829, "c": 10.796}, "sites": [["Ba", "2a", 0, 0, -0.0006], ["Sr", "2a", 0, 0, 0.4999], ["Sr", "2b", 0.5, 0, -0.0014], ["Sr", "2b", 0.5, 0, 0.5001], ["Sr", "4d", 0, 0.2512, 0.2497], ["Sr", "4e", 0.5, 0.2511, 0.2494], ["Cu", "4c", 0.2509, 0, 0.2501], ["Co", "4c", 0.2512, 0, 0.7487], ["Co", "8f", 0.251, 0.2487, 0.4995], ["O", "2a", 0, 0, 0.2554], ["O", "2a", 0, 0, 0.7409], ["O", "2b", 0.5, 0, 0.2511], ["O", "2b", 0.5, 0, 0.7532], ["O", "4d", 0, 0.2438, 0.5031], ["O", "4e", 0.5, 0.2508, 0.4963], ["O", "8f", 0.2559, 0.1215, 0.6273], ["O", "8f", 0.2505, 0.129, 0.3796], ["O", "8f", 0.2502, 0.1242, 0.8687], ["O", "8f", 0.2549, 0.132, 0.1212]], "relaxed_in": "r²SCAN+U (U = 2.3 eV on Co)", "starting_structure": "a calculated one from the Materials Project"}, "values": {"mean_charges_e": {"Ba": 1.58, "Sr": 1.64, "Cu": 1.38, "Co": 1.75, "O": -1.1}, "charges_of_unlike_sites_e": {"O1": -1.11, "O2": -1.12, "O3": -1.09, "O4": -1.11, "O5": -1.14, "O6": -1.12, "O7": -1.09, "O8": -1.07, "O9": -1.11, "O10": -1.08}, "mean_basin_volumes_Å3": {"Ba": 19.4, "Sr": 15.0, "Cu": 7.5, "Co": 6.7, "O": 11.5}}, "ground_state": {"method": "r²SCAN+U", "program": "our DFT code", "energy_above_hull_meV_per_atom": 98, "magnetic_order": "ferromagnetic"}, "notes_on_the_results": {"notes": ["The remaining notes are on the crystal's structure and ground state.", "The crystal comes out as a metal with its U, which suits insulators: a U favours moments, and an order of charges or orbitals that would open a gap can be missed."]}, "run_times": {"this_property": ["Our DFT code, r²SCAN+U single point with Bader charges (40 atoms, 200 k-points, spin-polarised): 4.8 min on 16 vCPUs (AMD EPYC)."]}}